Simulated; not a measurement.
{"material": "amorphous SiO₂/largely crystalline HfO₂ with an oxide layer of 50% Ca and 50% Ga", "family": "dipole layers between amorphous silica and largely crystalline hafnia", "design": {"dopant": "Ca", "codopant": "Ga", "share": 50}, "added_cations_1e14_per_cm2": {"Ca": 3.63, "Ga": 3.63}, "method": "Learned potentials made this structure. NEP89 quenched the two films, and PET-MAD relaxed them, and then, with every mass set to 25 u, melted the middle of the stack at 5000 K, held it at 3200 K for 4.5 ps, cooled it to 1400 K in 9 ps and then to 100 K, and relaxed it. r²SCAN at 500 eV (PAW, Γ point, dipole correction) then relaxed it for up to 12 steps, towards 0.12 eV/Å. Atoms tagged 0 stayed where the potentials put them, and those tagged 2 moved as one body. The undoped stacks' and crystalline oxides' values were calculated beforehand in the DFT code, with the same PAW files. A threshold shift is the vacuum step of a blank, which is the same stack with a layer of HfO₂, less this stack's.", "check_against_measurements": "This method missed its check: for six elements, differences between mean shifts were 0.32 V off, where 0.25 was allowed and predicting no change gives 0.44. That supports a large change's direction, and not its size. The other quantities are unchecked. No measured shift was compared for Ca. No measured shift was compared for Ga.", "limits": "There is no silicon channel, gate metal or fixed charge, and the layer was put at the interface by hand. The potentials have no explicit long-range electrostatics. PET-MAD's energies favour large dipoles more than r²SCAN's do, so it probably exaggerates differences between layers. The slab's free faces can set its gap. The melt's height is fixed by an assumed volume for each oxide, which the added thickness mostly repeats.", "note": "This is one small glass. Its step scatters from glass to glass by 0.6 to 1.2 V, depending on the layer, so only the mean of many is a prediction. A state's shares are as the DFT code divides it among the atoms, and another division would give other shares.", "zero_of_the_shifts": "The blank only adds HfO₂ to HfO₂, which should shift nothing, yet its vacuum step lies 0.26 ± 0.05 V from that of the stack with no layer, for an unknown cause. So the zero of these shifts is unsure by about that much, and those from the blank were mostly more negative than the measured ones.", "threshold_shift_of_all_cells_V": {"mean": -0.454, "standard_error": 0.081, "cells": 127, "mean_from_the_stack_with_no_layer": -0.193}, "r2SCAN": {"vacuum_step_hafnia_less_silica_eV": -1.664, "slab_gap_eV": 4.27, "highest_filled_state_shares": {"O": 0.95, "Si": 0.0, "Hf": 0.05, "Ca": 0.0, "Ga": 0.0}, "lowest_empty_state_shares": {"O": 0.59, "Si": 0.03, "Hf": 0.21, "Ca": 0.08, "Ga": 0.09}, "threshold_shift_V": -0.193, "largest_force_left_eV_per_angstrom": 0.038, "dopants": {"Ca": {"effective_coordination_number": 4.31, "oxygen_bond_angstrom": 2.325, "share_of_its_oxygens_on_Si": 0.44, "share_of_its_oxygens_on_Hf": 0.61}, "Ga": {"effective_coordination_number": 4.01, "oxygen_bond_angstrom": 1.858, "share_of_its_oxygens_on_Si": 0.57, "share_of_its_oxygens_on_Hf": 0.36}}, "Si_O_Si_bridges": 42, "oxygens_on_one_Si": 13, "O_O_bonds": 0}, "structure_from_the_learned_potentials": {"cell_angstrom": [10.5, 10.5, 29.0], "elements": "O O Si O Si O O O O O Si Si O O O O O O O Si O O Si O O O O O Si O O O O Si O Si O Si O O Si O O O Si O O O Si O Si Si Si Si Si O O O O O O O O O Si Si Si Si O Si O Si Hf O O O Hf Hf O O O O O O Hf Hf O O O O O O O O O O O O O O O Hf Hf O O Hf Hf O O Hf Hf O O O Hf O O Hf Hf Hf O Hf O O O O O Hf O O Hf Hf O Hf O O O O Hf Hf O O Hf Hf O O O Ca Ca Ga O Ga O O Ca Ga Ca O O O Ga O", "tags": "000100110111100000111011001101010000010101100100101111111100111110000000112212212121222121111221222222112111122221221122112121122211211112121112111111111111111111", "positions_angstrom": [[3.497, 2.172, 6.422], [4.709, 10.22, 8.749], [0.591, 2.062, 8.784], [7.445, 2.569, 9.334], [2.102, 1.363, 6.432], [1.678, 7.81, 5.324], [0.839, 2.022, 10.385], [2.786, 3.44, 11.547], [9.574, 1.588, 8.44], [8.628, 0.644, 10.73], [6.874, 3.955, 9.855], [9.357, 5.176, 11.51], [5.498, 3.69, 10.661], [1.025, 2.388, 5.766], [9.637, 4.157, 6.515], [4.038, 8.484, 5.976], [7.383, 0.137, 8.391], [5.687, 0.768, 6.582], [4.611, 7.634, 11.114], [4.171, 4.402, 11.215], [10.172, 6.058, 10.386], [10.448, 8.305, 9.057], [4.62, 1.009, 9.732], [8.006, 4.572, 10.846], [1.365, 6.654, 7.704], [8.922, 6.267, 8.135], [8.062, 7.689, 10.143], [2.301, 7.769, 9.989], [2.509, 8.99, 6.082], [9.102, 9.159, 12.403], [2.26, 10.498, 5.557], [3.199, 1.045, 10.509], [4.19, 7.248, 8.352], [8.236, 1.189, 9.259], [9.948, 6.637, 5.789], [6.011, 10.142, 7.723], [7.526, 5.428, 6.095], [3.749, 7.022, 9.897], [5.747, 3.474, 6.496], [4.72, 9.728, 12.675], [4.978, 2.168, 7.036], [8.994, 6.315, 12.61], [10.333, 4.081, 12.203], [4.911, 2.234, 8.679], [9.001, 5.64, 6.643], [6.53, 7.778, 12.917], [5.216, 6.1, 6.457], [1.629, 1.094, 7.98], [0.561, 0.813, 13.904], [0.963, 3.523, 8.144], [5.02, 8.154, 12.594], [9.367, 7.12, 9.408], [5.561, 0.64, 12.522], [2.144, 1.924, 11.331], [5.354, 7.216, 15.336], [3.609, 5.426, 10.09], [4.625, 5.079, 12.547], [0.693, 1.59, 15.31], [6.573, 4.87, 8.549], [2.074, 9.091, 7.634], [7.131, 0.408, 12.936], [5.715, 0.896, 10.896], [9.632, 1.088, 13.185], [4.8, 1.753, 13.327], [8.594, 0.199, 12.286], [6.244, 4.941, 6.942], [4.938, 7.596, 6.984], [1.471, 7.997, 8.63], [6.199, 8.6, 7.256], [1.042, 6.544, 6.105], [1.518, 5.007, 5.822], [0.704, 3.779, 6.541], [9.964, 9.473, 19.496], [4.611, 2.956, 19.445], [6.47, 6.617, 21.861], [9.97, 4.094, 21.671], [4.676, 6.841, 18.529], [8.22, 5.502, 22.153], [8.216, 9.381, 23.607], [6.384, 0.124, 17.649], [6.47, 4.093, 21.669], [8.504, 10.128, 15.693], [2.97, 6.616, 21.862], [1.546, 2.888, 19.386], [4.719, 5.502, 22.153], [1.218, 0.254, 22.139], [8.223, 6.942, 23.673], [9.988, 2.545, 18.098], [9.969, 1.373, 21.853], [1.738, 1.35, 12.821], [10.416, 10.314, 17.621], [9.882, 7.198, 15.062], [0.196, 7.733, 19.482], [4.717, 9.382, 23.611], [4.72, 6.941, 23.676], [1.229, 5.341, 20.005], [6.467, 9.345, 21.657], [4.718, 4.128, 23.622], [9.97, 6.619, 21.851], [4.717, 1.686, 23.668], [9.97, 9.348, 21.655], [6.47, 8.091, 23.243], [1.477, 6.842, 18.328], [4.96, 0.293, 19.88], [2.97, 9.342, 21.657], [10.226, 9.022, 15.969], [10.144, 4.154, 19.31], [5.135, 5.468, 15.103], [1.36, 8.077, 16.742], [1.218, 5.502, 22.152], [9.97, 8.09, 23.238], [1.22, 4.128, 23.624], [1.219, 1.685, 23.67], [3.016, 5.405, 18.095], [2.97, 8.091, 23.244], [2.969, 1.369, 21.851], [6.963, 7.0, 15.859], [6.132, 4.167, 16.3], [9.97, 2.835, 23.251], [6.469, 2.835, 23.249], [6.794, 2.807, 18.068], [1.186, 1.293, 18.232], [8.218, 4.128, 23.625], [2.469, 4.106, 14.366], [2.968, 4.092, 21.668], [8.863, 8.049, 17.347], [3.05, 0.908, 17.46], [4.718, 0.253, 22.137], [1.215, 6.941, 23.673], [6.469, 1.369, 21.855], [8.844, 6.189, 16.352], [3.017, 4.164, 19.623], [8.219, 1.686, 23.671], [5.025, 1.496, 18.104], [1.002, 0.224, 19.908], [8.152, 10.252, 19.943], [8.083, 4.286, 15.891], [1.218, 9.381, 23.61], [7.119, 9.071, 16.672], [8.219, 0.256, 22.138], [10.237, 5.475, 17.731], [3.095, 7.975, 18.823], [6.426, 4.114, 19.514], [2.969, 2.835, 23.247], [4.787, 5.443, 20.081], [6.19, 8.194, 18.615], [1.99, 6.223, 12.966], [3.282, 2.122, 14.831], [0.398, 7.732, 12.962], [3.574, 5.584, 13.914], [4.308, 7.177, 16.606], [1.408, 4.501, 12.93], [5.525, 8.928, 15.489], [6.078, 5.324, 17.908], [8.928, 1.904, 16.243], [6.395, 9.682, 19.69], [3.332, 9.16, 16.765], [4.906, 2.615, 16.327], [8.292, 4.812, 19.872], [4.284, 7.436, 13.934], [8.001, 7.731, 11.948], [0.756, 9.71, 14.248]]}, "structure_after_r2SCAN": {"cell_angstrom": [10.5, 10.5, 29.0], "elements": "O O Si O Si O O O O O Si Si O O O O O O O Si O O Si O O O O O Si O O O O Si O Si O Si O O Si O O O Si O O O Si O Si Si Si Si Si O O O O O O O O O Si Si Si Si O Si O Si Hf O O O Hf Hf O O O O O O Hf Hf O O O O O O O O O O O O O O O Hf Hf O O Hf Hf O O Hf Hf O O O Hf O O Hf Hf Hf O Hf O O O O O Hf O O Hf Hf O Hf O O O O Hf Hf O O Hf Hf O O O Ca Ca Ga O Ga O O Ca Ga Ca O O O Ga O", "tags": "000100110111100000111011001101010000010101100100101111111100111110000000112212212121222121111221222222112111122221221122112121122211211112121112111111111111111111", "positions_angstrom": [[3.497, 2.172, 6.422], [4.709, 10.22, 8.749], [0.591, 2.062, 8.784], [7.476, 2.588, 9.366], [2.102, 1.363, 6.432], [1.678, 7.81, 5.324], [0.867, 2.086, 10.379], [2.831, 3.545, 11.54], [9.574, 1.588, 8.44], [8.647, 0.623, 10.706], [6.91, 3.984, 9.872], [9.384, 5.237, 11.544], [5.538, 3.741, 10.692], [1.025, 2.388, 5.766], [9.637, 4.157, 6.515], [4.038, 8.484, 5.976], [7.383, 0.137, 8.391], [5.687, 0.768, 6.582], [4.646, 7.75, 11.06], [4.228, 4.48, 11.242], [10.183, 6.074, 10.384], [10.448, 8.305, 9.057], [4.631, 1.02, 9.727], [8.034, 4.615, 10.876], [1.365, 6.654, 7.704], [8.922, 6.267, 8.135], [8.079, 7.711, 10.16], [2.304, 7.796, 9.991], [2.509, 8.99, 6.082], [9.107, 9.24, 12.45], [2.26, 10.498, 5.557], [3.224, 1.109, 10.52], [4.19, 7.248, 8.352], [8.236, 1.189, 9.259], [9.948, 6.637, 5.789], [6.011, 10.142, 7.723], [7.526, 5.428, 6.095], [3.761, 7.077, 9.897], [5.747, 3.474, 6.496], [4.746, 9.878, 12.578], [4.978, 2.168, 7.036], [9.036, 6.398, 12.634], [10.387, 4.178, 12.26], [4.911, 2.234, 8.679], [9.001, 5.64, 6.643], [6.528, 7.886, 12.893], [5.216, 6.1, 6.457], [1.629, 1.094, 7.98], [0.593, 1.04, 13.847], [0.963, 3.523, 8.144], [5.036, 8.311, 12.523], [9.368, 7.125, 9.407], [5.607, 0.773, 12.489], [2.187, 2.04, 11.306], [5.468, 7.556, 15.22], [3.662, 5.49, 10.117], [4.665, 5.18, 12.573], [0.696, 1.851, 15.236], [6.573, 4.87, 8.549], [2.074, 9.091, 7.634], [7.165, 0.531, 12.925], [5.76, 0.978, 10.86], [9.681, 1.231, 13.08], [4.849, 1.888, 13.29], [8.623, 0.282, 12.282], [6.244, 4.941, 6.942], [4.938, 7.596, 6.984], [1.471, 7.997, 8.63], [6.199, 8.6, 7.256], [1.042, 6.544, 6.105], [1.518, 5.007, 5.822], [0.704, 3.779, 6.541], [10.125, 9.948, 19.46], [4.747, 3.408, 19.35], [6.638, 7.114, 21.794], [10.138, 4.592, 21.604], [4.824, 7.279, 18.455], [8.388, 5.999, 22.086], [8.384, 9.878, 23.54], [6.453, 0.517, 17.506], [6.638, 4.59, 21.602], [8.621, 10.491, 15.648], [3.138, 7.114, 21.796], [1.71, 3.35, 19.262], [4.888, 6.0, 22.086], [1.386, 0.752, 22.072], [8.391, 7.439, 23.606], [10.125, 2.974, 18.033], [10.137, 1.871, 21.786], [1.795, 1.547, 12.815], [10.562, 10.718, 17.576], [10.024, 7.527, 15.027], [0.326, 8.203, 19.38], [4.885, 9.879, 23.544], [4.888, 7.439, 23.609], [1.386, 5.805, 19.938], [6.635, 9.842, 21.59], [4.886, 4.625, 23.555], [10.138, 7.117, 21.784], [4.886, 2.184, 23.601], [10.138, 9.845, 21.588], [6.639, 8.589, 23.177], [1.625, 7.281, 18.267], [5.135, 0.766, 19.814], [3.138, 9.84, 21.59], [10.33, 9.375, 15.949], [10.308, 4.599, 19.228], [5.228, 5.812, 15.054], [1.505, 8.482, 16.67], [1.387, 6.0, 22.085], [10.138, 8.587, 23.171], [1.388, 4.626, 23.557], [1.387, 2.183, 23.603], [3.171, 5.85, 18.026], [3.138, 8.588, 23.177], [3.137, 1.866, 21.785], [7.08, 7.348, 15.761], [6.273, 4.558, 16.238], [10.138, 3.333, 23.184], [6.637, 3.332, 23.182], [6.929, 3.204, 18.011], [1.319, 1.735, 18.146], [8.386, 4.625, 23.558], [2.514, 4.358, 14.392], [3.136, 4.59, 21.601], [8.942, 8.406, 17.259], [3.18, 1.341, 17.343], [4.886, 0.75, 22.07], [1.383, 7.438, 23.606], [6.637, 1.867, 21.788], [8.962, 6.553, 16.301], [3.17, 4.618, 19.561], [8.387, 2.183, 23.605], [5.151, 1.925, 18.02], [1.153, 0.717, 19.848], [8.303, 10.744, 19.856], [8.22, 4.643, 15.843], [1.386, 9.878, 23.543], [7.204, 9.435, 16.564], [8.387, 0.753, 22.071], [10.409, 5.899, 17.66], [3.249, 8.422, 18.732], [6.575, 4.545, 19.441], [3.137, 3.332, 23.18], [4.948, 5.901, 20.016], [6.341, 8.635, 18.56], [2.049, 6.39, 12.885], [3.389, 2.39, 14.814], [0.469, 7.925, 12.958], [3.627, 5.825, 13.896], [4.475, 7.589, 16.538], [1.474, 4.668, 12.916], [5.658, 9.269, 15.312], [6.231, 5.739, 17.839], [9.003, 2.274, 16.238], [6.558, 10.145, 19.61], [3.467, 9.562, 16.643], [5.055, 3.012, 16.225], [8.45, 5.239, 19.778], [4.279, 7.691, 13.884], [8.035, 7.801, 11.964], [0.831, 9.953, 14.197]]}, "run_times": ["melt and quench of 2 cells with the learned potential PET-MAD, 64 runs (162 atoms): 1,924 to 5,153 s each on 4 vCPUs (AMD EPYC, Intel Xeon).", "r²SCAN relaxation, 127 runs (162 atoms): 104 to 951 s each on 16 vCPUs (AMD EPYC, Intel Xeon).", "HSE06 single point, 4 runs (162 atoms): 453 to 1,264 s each on 16 vCPUs (AMD EPYC, Intel Xeon)."]}